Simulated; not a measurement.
{"formula": "CeHf3O8", "space_group": "P-1", "property": "large polarons", "method": {"name": "r²SCAN, by Fröhlich's model and Feynman's solution of it, from the band masses, the Born charges and the vibrations at Γ", "program": "dft", "known_error": "In our tests on six simple semiconductors and halides, the electrons' coupling lay within 20% of the value that follows from measurements in five (listed by Devreese, arXiv:cond-mat/0004497) and was half of it in CuCl (whose measured phonon we took from memory), and holes, edges of d or f bands and compounds of Pb, Bi or Po weren't tested."}, "notes": ["Spin–orbit coupling is left out. Where the edge is made of the p, d or f levels of Hf, it can change a mass severalfold, and the other values change with the mass.", "A semilocal functional puts the empty 4f levels of Ce too low, which tends to make the screening too strong. An electron in those levels may really stay on one atom, which the model leaves out.", "Masses are in electron masses, at the polar phonons' energy from each band edge, and α is the Fröhlich coupling. The model leaves out short-range forces, which can trap a carrier whatever its α.", "Here k is in the reciprocal vectors of the cell that is given.", "The remaining notes are on the crystal's structure and ground state.", "The gap in r²SCAN is typically 20 to 30% too narrow, by our tests."], "structure": {"cell": {"a": 5.239, "b": 5.429, "c": 10.404, "alpha": 89.47, "beta": 88.98, "gamma": 82.34}, "sites": [["Ce", "2i", 0.2369, 0.2131, 0.2633], ["Hf", "2i", 0.2225, 0.7101, 0.4822], ["Hf", "2i", 0.2289, 0.2222, 0.7698], ["Hf", "2i", 0.2333, 0.7095, 0.9865], ["O", "2i", 0.0119, 0.4838, 0.1216], ["O", "2i", 0.0455, 0.9601, 0.1212], ["O", "2i", 0.0505, 0.465, 0.6238], ["O", "2i", 0.065, 0.9808, 0.6203], ["O", "2i", 0.4281, 0.9067, 0.8629], ["O", "2i", 0.4434, 0.8539, 0.3464], ["O", "2i", 0.4483, 0.3687, 0.4094], ["O", "2i", 0.4683, 0.3985, 0.8906]], "relaxed_in": "r²SCAN", "starting_structure": "an ordered model of a disordered alloy, made by putting other elements into a structure from the Materials Project or the Crystallography Open Database and relaxing it with the learned potential PET-OMat"}, "values": {"electron_frohlich_coupling": null, "electron_polaron_binding_meV": null, "electron_polaron_mass_m_e": null, "hole_frohlich_coupling": null, "hole_polaron_binding_meV": null, "hole_polaron_mass_m_e": null, "mean_longitudinal_polar_phonon_meV": 70}, "ground_state": {"method": "r²SCAN", "program": "dft", "energy_above_hull_meV_per_atom": 62, "magnetic_order": "none"}, "notes_on_the_results": {"notes": ["ε∞ is 5.10 and ε₀ is 24.7, and 1/ε∞ − 1/ε₀, as a mean over directions, is 0.155. The longitudinal polar modes that screen most lie between 45 and 90 meV.", "Electrons, at a point near k = (0.44, −0.31, 0.2): their bands are flat in some direction, so they have no mass, and the model doesn't apply.", "Holes, at a point near k = (0.36, −0.14, 0): the conductivity mass is 2.8, and α uses ⟨√m⟩² = 3.6. Summed over the polar modes, α is 4.22, and with a mean phonon of 70 meV the length √(ħ/2mω) is 3.9 Å. The polaron is bound by 314 meV, and its mass is 12. With the band's anisotropy, the coupling is taken to add to the polaron's mass as α = 5.14 would in a round band. By direction and band, the masses run from about 1.5 to 12 or more, so one mass stands for them only roughly. So heavy a carrier, with so short a length, may really be a small polaron, which this model doesn't describe. None of these numbers for the holes counts as a value, since in r²SCAN another valley at the zone-boundary point k = (0, 0.5, 0), or a flat stretch of the band, lies within 0.05 eV of their edge, and the model leaves that out."]}, "run_times": {"this_property": ["r²SCAN DFPT Γ-point phonons, permittivity and Born charges with their ground state (24 atoms, 50 k-points, 72-point k-mesh for the field's response in a reduced basis): 28 min on 16 vCPUs (AMD EPYC).", "r²SCAN single point with band energies, 5 runs (24 atoms, 40 k-points): from 12 s (bands at 7 k-points) to 63 s (bands at 392 k-points) on 16 vCPUs (AMD EPYC), summing to 2.5 min.", "r²SCAN single point with band energies (24 atoms, 40 k-points, bands at 1 k-point): 17 s on 4 vCPUs (AMD EPYC).", "Together these used 8.2 vCPU-hours."]}}